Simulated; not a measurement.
{"formula": "Ba3Ti2S7", "space_group": "I4/mmm", "property": "surface energy and band edges", "of": {"face": "(1 0 1)", "termination": "half a plane of S, with TiS at 0.46 Å, S at 0.91 Å and Ba at 1.50 Å beneath it as cut"}, "method": {"name": "r²SCAN on a slab, with HSE06 for the band edges that are marked so", "program": "dft", "known_error": "In our tests on ten faces, ionisation energies were on average 0.4 eV off in HSE06 and 0.8 in r²SCAN, and up to 1.1 and 1.7 too low (MgO), and seven faces' affinities 0.3 and 0.4 eV off on average, and up to 0.9 and 1.2; the surface energy is untested."}, "notes": ["The cut leaves half of one plane on each side, and a face that ends in a whole plane can have very different values.", "The cut breaks 16.2 Ba–S (3.24 to 3.41 Å) and 4.9 Ti–S (2.40 to 2.50 Å) bonds per nm², for the two new faces together.", "The slab is bare and stoichiometric. A learned potential (PET-OMat) chose its cut and starting positions, from which r²SCAN relaxed it, with its middle held. A reconstruction may have been missed."], "caution": "Some of these results are doubtful; see the notes after them.", "values": {"surface_energy_J_per_m2": 0.47, "ionisation_energy_eV": 5.37, "electron_affinity_eV": 5.26, "ionisation_energy_hse06_eV": 5.72, "electron_affinity_hse06_eV": 5.13, "gap_at_face_eV": 0.11, "tensile_surface_stress_averaged_over_directions_N_per_m": 0.3, "outer_atoms_move_out_from_slab_middle_A": {"S": 0.08}}, "structure": {"cell": {"a": 4.796, "c": 25.34}, "sites": [["Ba", "2a", 0, 0, 0], ["Ba", "4e", 0, 0, 0.1812], ["Ti", "4e", 0, 0, 0.4015], ["S", "2b", 0, 0, 0.5], ["S", "4e", 0, 0, 0.3058], ["S", "8g", 0, 0.5, 0.0951]], "relaxed_in": "r²SCAN", "starting_structure": "a calculated one from the Alexandria database", "slab": {"atoms": 120, "thickness_A": 23.6, "surface_cell": {"a": 9.59, "b": 13.12, "gamma": 100.5}}}, "ground_state": {"method": "r²SCAN", "program": "dft", "energy_above_hull_meV_per_atom": 38, "magnetic_order": "none"}, "notes_on_the_results": {"notes": ["Those differ slightly, which adds to the error of any difference between the runs, and can by itself fail a check.", "Another cut of this face gives 0.5 J/m².", "The remaining notes are on the crystal's structure and ground state.", "In r²SCAN, a gap as narrow as this crystal's is often half the real one, or less."]}, "run_times": {"this_property": ["The learned potential PET-OMat, first guess at the structure, which DFT may not use (12 atoms): 8 s on 4 vCPUs (Intel Xeon).", "The learned potential PET-OMat, screening and relaxations of candidate slabs, 3 runs (at most 128 atoms): from 71 s (1 face) to 6.8 min (14 faces) on 16 vCPUs (AMD EPYC), summing to 9.4 min.", "r²SCAN relaxation in a fixed cell (12 atoms, 25 k-points, cell with vacuum, 5 steps): 19 s on 4 vCPUs (Intel Xeon).", "r²SCAN relaxation in a fixed cell, 7 runs (cell with vacuum): from 14 s (24 atoms, 25 k-points, 3 steps) to 4.2 min (120 atoms, 6 k-points, 9 steps) on 16 vCPUs (Intel Xeon), summing to 13 min.", "r²SCAN single point, 5 runs: from 11 s (12 atoms, 16 k-points, cell with vacuum) to 46 s (24 atoms, 36 k-points, cell with vacuum) on 4 vCPUs (Intel Xeon), summing to 1.9 min.", "r²SCAN single point, 10 runs: from 22 s (24 atoms, 72 k-points) to 2.1 min (120 atoms, 9 k-points, cell with vacuum) on 16 vCPUs (Intel Xeon), summing to 11 min.", "r²SCAN single point with band energies, 4 runs (cell with vacuum): from 24 s (24 atoms, 36 k-points, bands at 17 k-points) to 4.2 min (120 atoms, 9 k-points, bands at 14 k-points) on 16 vCPUs (Intel Xeon), summing to 9.6 min.", "r²SCAN single point with band energies, 2 runs (12 atoms, bands at 1 k-point): 11 s (64 k-points) and 11 s (72 k-points) on 4 vCPUs (Intel Xeon).", "HSE06 single point with band energies (12 atoms, 64 k-points, bands at 1 k-point): 13 s on 16 vCPUs (Intel Xeon).", "HSE06 single point (12 atoms, 64 k-points): 28 min on 16 vCPUs (AMD EPYC).", "HSE06 single point with band energies (12 atoms, 64 k-points, bands at 3 k-points): 30 s on 16 vCPUs (AMD EPYC).", "HSE06 single point, 4 runs (cell with vacuum): from 20 s (12 atoms, 16 k-points) to 9.2 min (72 atoms, 4 k-points) on 16 vCPUs (Intel Xeon), summing to 19 min.", "Together these used 24 vCPU-hours.", "These runs were for 4 cuts of its faces together."]}}